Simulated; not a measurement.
{"formula": "FeNi14As", "space_group": "P4/mmm", "property": "magnetic moments under pressure", "method": {"name": "r²SCAN, from cells of slightly less and more volume with the shape and atoms relaxed, at 0 K", "program": "dft", "known_error": "In our tests of r²SCAN on three strongly magnetic metals, the net moment's fall with pressure was within 12% of the measured one in two of them, but three times too small in YFe₂, and in 29 crystals whose d ln m/d ln V was 1 or more, another meta-GGA found no magnetic order in half, and typically differed by a factor of two in the rest."}, "notes": ["The remaining notes are on the crystal's structure and ground state.", "r²SCAN puts the magnetic metals Cr, Fe and Co too low in energy beside many of their compounds, so one that has been made can seem unstable, most of all where that element is among its competing phases.", "r²SCAN can give a metal moments that are too large, or that the real one lacks, and can choose the wrong order."], "caution": "Some of these results are doubtful; see the notes after them.", "structure": {"cell": {"a": 4.972, "c": 6.973}, "sites": [["Fe", "1a", 0, 0, 0], ["Ni", "1b", 0, 0, 0.5], ["Ni", "1d", 0.5, 0.5, 0.5], ["Ni", "2e", 0, 0.5, 0.5], ["Ni", "2f", 0, 0.5, 0], ["Ni", "8r", 0.2489, 0.2489, 0.2527], ["As", "1c", 0.5, 0.5, 0]], "relaxed_in": "r²SCAN", "starting_structure": "a calculated one from the Alexandria database"}, "values": {"log_moment_slope_with_log_volume": 0.97, "hydrostatic_bulk_modulus_GPa": 208}, "ground_state": {"method": "r²SCAN", "program": "dft", "energy_above_hull_meV_per_atom": 42, "magnetic_order": "ferromagnetic"}, "notes_on_the_results": {"notes": ["With 2% less and more volume (steps of 0.02 in ln V), and the shape and atoms relaxed, in the same magnetic order, the pressure changes by +4.37 and −3.96 GPa, which is a bulk modulus of 208 GPa. Each 1% of volume changes a by 0.33% and c by 0.34%.", "The integral of the spin density's size, which is 0.91 μB per atom, changes by −1.96% when squeezed and by +1.92% when stretched, so d ln m/d ln V is 0.97. The net moment changes by −0.214 and +0.209 μB per formula unit.", "Its elastic constants didn't settle whether the structure is mechanically stable, and these results are for it with its symmetry kept."]}, "run_times": {"this_property": ["r²SCAN relaxation in a fixed cell, 7 runs (16 atoms, 490 k-points, spin-polarised): from 29 s (1 step) to 1.8 min (3 steps) on 16 vCPUs (Intel Xeon), summing to 6.4 min."]}}